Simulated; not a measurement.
{"fragment": "CH", "formula": "CH", "covered_by": "N*, 14 in the cell, or 12.1 a nm²", "face": "Al₃Sc(111)", "about": "Part of a network of reactions for the thermal atomic layer deposition of Al3Sc on itself. The slab was cut from the crystal at rev-vdW-DF2's lattice (a = 4.094 Å), and is 7.3 Å thick, with its lowest 50% of atoms held and Al and Sc outermost. In rev-vdW-DF2 it had the lowest surface energy of 9 endings of 5 low-index faces that aren't polar, each in its smallest cell, at chemical potentials midway between those of the film's equilibria with its two neighbouring solids. In rev-vdW-DF2's tests of this slab with Cl, CO and an adatom, a finer k-mesh than the energies' moved an energy of adsorption by up to 0.03 eV (2.3%), a wider cell (where the site was the same) by 0.04 eV (2.8%), and more held layers by 0.11 eV (7.6%), where the percentages are of those energies' mean size.", "method": "Plane-wave PAW DFT in our DFT code. rev-vdW-DF2 made the structures and vibrations, from starts that learned potentials proposed, and r²SCAN+rVV10, optB88-vdW and RPBE are single points on those structures. optB88-vdW is close kin to rev-vdW-DF2, so their agreement shows little. RPBE has no dispersion, so it binds large fragments too weakly, to the slab and to each other. A star marks what is adsorbed. Energies are electronic, with no zero-point energy unless they say so. PET-MAD ran with D3 dispersion. The slab is Al48Sc16, with its lowest 32 atoms held, in a cell of 1.16 nm² by 22.5 Å, with a dipole correction. Its k-mesh is 2×2 shifted for structures and 3×3 shifted for energies, which are extrapolated from a Gaussian smearing of 0.2 eV. Each energy had a search for lower electronic states. rev-vdW-DF2's also tested for a magnet, and the other methods have spin only where it found one. In a bond or a structure the slab's atoms are marked (s) and the layer's (l), and z is from the slab's highest atom under the layer alone. Atoms count as bonded within 1.22 times the sum of their covalent radii plus 0.1 Å, and hollows of different stacking aren't told apart. Wavenumbers are with the slab held still, so by the reduced mass the stretch of a bond to one of its atoms is too low, by up to about half where that atom is much the lighter. The layer is held still too, so the stretch of a heavy atom's bond to one of its light atoms can be several times too low. The layer's copies are spectators, and whatever the equation names is added to them. Every structure has that same count, which stay whole on the slab but are arranged anew, and its energy is taken against the layer alone, as its own search arranged it, which needn't be the lowest way. What is added can squeeze the spectators into the rest of a small cell, which can cost more than on a wide face at this coverage. Only a metal atom that is added, bare or in a complex, may bond to spectators, and not if one of its ligands is their like. Any other bond to one counts as another species, and so as another step. Whether such a layer would form, or last at a process's temperature, isn't tested here.", "the_layer_alone_in_rev-vdW-DF2": {"copies_by_their_bonds": {"N to 2 Al and 1 Sc": 7, "N to 3 Al and 1 Sc": 4, "N to 3 Al and 2 Sc": 2, "N to 3 Al": 1}, "copies_under_a_slab_atom": 6, "it_rebuilds_the_face": "It moves atoms of the slab by up to about 1.8 Å."}, "known_errors": ["Against 9 binding energies of H, O and small molecules on Ru, Rh and Ir, derived from measurements, the mean absolute error was 0.33 eV (29% of the mean size) in rev-vdW-DF2, 0.49 (43%) in r²SCAN+rVV10, 0.33 (29%) in optB88-vdW and 0.29 (25%) in RPBE. In rev-vdW-DF2, all of them were too strong. RPBE's error is mostly that of NH₃ and two alkanes, which it binds too weakly or not at all. In rev-vdW-DF2, 7 differences between them of over 0.2 eV (0.61 on average) were 25% off, and 100% had the right sign. So rev-vdW-DF2 missed our pass mark (0.2 eV and 25%, with differences under 50% off and 85% right in sign). Trends between faces are barely tested. No measured case had a halogen, a precursor or a large ligand, or was on Mo or a compound.", "That check is of clean faces. Among spectators only two values were checked, water's binding among O on Ru and CO's barrier to burning among O on Rh (with 0.44 of a layer, against the measured 0.5), and the mean absolute error was 0.18 eV (20% of the mean size) in rev-vdW-DF2, 0.33 (37%) in r²SCAN+rVV10, 0.18 (21%) in optB88-vdW and 0.27 (30%) in RPBE. These are too few for a pass.", "A lower arrangement may exist. A fragment that is no step's reactant has seldom had such a start.", "Of 161 random states and tops on covered faces, a search twice as long from another seed found one lower by over 0.1 eV for 29 (18%), by 1.12 eV at most, and only a higher one for 25. It found one for 1 of the 2 that had none.", "In 14 random cases with no spin in the narrower cells, VASP's r²SCAN+rVV10 gave the saddles' heights over their two ends within 0.008 eV of this program's on average (1.0% of their mean size), and 0.04 eV at worst."], "search": "The learned potential PET-MAD relaxed 120 starts, and then 64 changes to the lowest. Some were set aside, as it bonded to a spectator (18 starts); two spectators came within bonding distance (3 starts); one of the slab's atoms left its site (2 starts). Another learned potential relaxed the lowest again. DFT relaxed 5 of the proposed structures.", "reaction": "CH4(g) → CH* + 1.5 H2(g)", "its_energy_eV": {"covered": {"rev-vdW-DF2": -0.04, "r²SCAN+rVV10": 0.21, "optB88-vdW": -0.17, "RPBE": 0.28, "range": "0.45 eV, 257% of their mean size (0.38 eV without RPBE)", "signs": "differ"}, "clean": {"rev-vdW-DF2": 1.3, "r²SCAN+rVV10": 1.31, "optB88-vdW": 1.21, "RPBE": 1.73}}, "rise_from_the_clean_face_eV": {"rev-vdW-DF2": -1.35, "r²SCAN+rVV10": -1.11, "optB88-vdW": -1.38, "RPBE": -1.45, "range": "0.34 eV, 26% of their mean size (0.27 eV without RPBE)", "signs": "agree"}, "in_rev-vdW-DF2": {"bonded": "C to 3 Al and 1 Sc", "bonded_on_the_clean_face": "C to 3 Al and 1 Sc", "bonds_to_the_slab_Å": {"C1–Al(s)": [1.97, 2.06, 2.14], "C1–Sc(s)": [2.36]}, "own_bonds_Å": {"C1–H2": 1.11}, "bader_charge_e": -2.1, "bader_charges_e": {"C1": -2.12, "H2": 0.02}, "work_function_eV": {"the_layer_alone": 4.31, "with_it": 4.16}, "wavenumbers_cm-1": "415 506 585 702 787 2947", "to_the_nearest_spectators_Å": ["C1–N(l) 2.90", "C1–N(l) 3.01", "C1–N(l) 3.05"], "structure_Å": "C1 0.00 0.00 -0.17; H2 0.02 0.30 0.89; Sc(s) -0.43 1.96 -1.42; Al(s) 1.86 0.46 -0.91; Al(s) -1.94 -0.47 -0.94; Al(s) 0.36 -1.82 -0.84; N(l) -1.22 -1.94 -1.94; N(l) 2.01 -1.55 -1.79; N(l) -2.30 1.15 -1.81"}, "notes_on_the_results": {"doubts": ["CH*, with the layer, moves an atom of the slab by about 1.66 Å, so it doesn't simply lie on the face as that was cut."]}, "run_times": ["a search for a fragment's layers with the learned potential PET-MAD (84 atoms): 2,096 s on 16 vCPUs (AMD EPYC).", "anneals by molecular dynamics, and relaxations with a learned potential, and not DFT (78 atoms): 78 s on one shared H100.", "relaxations with a learned potential, and not DFT, 2 runs (78 to 80 atoms): 1 s each on one shared H100.", "rev-vdW-DF2 relaxation of a slab in our DFT code, 10 runs (78 to 80 atoms): 49 to 174 s each on 16 vCPUs (AMD EPYC, Intel Xeon).", "rev-vdW-DF2 single point on a slab in our DFT code, with a search for lower electronic states, 3 runs (78 to 80 atoms): 14 to 151 s each on 16 vCPUs (AMD EPYC).", "a search for a fragment's poses with the learned potential PET-MAD (66 atoms): 103 s on 16 vCPUs (AMD EPYC).", "a search for a fragment's poses among spectators with the learned potential PET-MAD (80 atoms): 282 s on 16 vCPUs (AMD EPYC).", "r²SCAN+rVV10 single point on a slab in our DFT code, with a search for lower electronic states, 2 runs (78 to 80 atoms): 69 to 102 s each on 16 vCPUs (AMD EPYC).", "optB88-vdW single point on a slab in our DFT code, with a search for lower electronic states, 2 runs (78 to 80 atoms): 29 to 35 s each on 16 vCPUs (AMD EPYC).", "RPBE single point on a slab in our DFT code, with a search for lower electronic states, 2 runs (78 to 80 atoms): 18 to 28 s each on 16 vCPUs (AMD EPYC).", "rev-vdW-DF2 force constants of an adsorbate by finite differences in our DFT code (80 atoms): 251 s on 16 vCPUs (Intel Xeon)."]}